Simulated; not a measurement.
{"formula": "TiNiGa", "space_group": "P-62m", "property": "surface energy and work function", "of": {"face": "(1 0 -1 0)", "termination": "half a plane of TiNiGa, with Ga at 1.63 Å beneath it as cut"}, "method": {"name": "r²SCAN on a slab", "program": "dft", "known_error": "In our r²SCAN tests on four faces of Fe and Ni, work functions were 0.25 to 1.0 eV too low, and Fe's mean surface energy matched measurement; other magnets' are untested."}, "notes": ["The slab was started in the crystal's magnetic order, and no other was tried at the face.", "The surface stress is rough: in our test on one face of a metal, it went from 0.8 to 1.9 N/m with the mesh and the thickness.", "The cut leaves half of one plane on each side, and a face that ends in a whole plane can have very different values.", "The slab is bare and stoichiometric. A learned potential (PET-OMat) chose its cut and starting positions, from which r²SCAN relaxed it. A reconstruction may have been missed, and no other thickness was tried."], "caution": "The crystal's structure or ground state is in some doubt; see the notes after the results.", "values": {"surface_energy_J_per_m2": 2.26, "work_function_eV": 4.22, "tensile_surface_stress_averaged_over_directions_N_per_m": 1.5, "outer_atoms_move_out_from_slab_middle_A": {"Ti": -0.26, "Ni": -0.23, "Ga": 0.24}}, "structure": {"cell": {"a": 6.818, "c": 3.04}, "sites": [["Ti", "3f", 0.3897, 0, 0], ["Ni", "1a", 0, 0, 0], ["Ni", "2d", "1/3", "2/3", 0.5], ["Ga", "3g", 0.7242, 0, 0.5]], "relaxed_in": "r²SCAN", "starting_structure": "a measured one from the Crystallography Open Database", "slab": {"atoms": 36, "thickness_A": 11.8, "surface_cell": {"a": 3.04, "b": 13.64, "gamma": 90.0}}}, "ground_state": {"method": "r²SCAN", "program": "dft", "energy_above_hull_meV_per_atom": 0, "magnetic_order": "ferromagnetic", "kind_of_order_is_decided_in_this_method": false}, "notes_on_the_results": {"notes": ["The cut breaks 19.3 Ti–Ga (2.81 Å), 19.3 Ti–Ni (2.60 to 2.66 Å) and 14.5 Ni–Ga (2.42 to 2.49 Å) bonds per nm², for the two new faces together.", "Another cut of this face gives 2.19 J/m², as the mean of its two sides.", "The remaining notes are on the crystal's structure and ground state.", "Learned potentials relaxed some other structures of this formula and put them higher, and DFT didn't calculate them, so one may still be lower.", "The magnetic order is undecided, since the lowest states are too close to rank with confidence. DFT often gives a metal weak moments that the real one lacks, so this one's may not be real."]}, "run_times": {"this_property": ["The learned potential PET-OMat, first guess at the structure, which DFT may not use (9 atoms): 11 s on 4 vCPUs (AMD EPYC).", "The learned potential PET-OMat, screening and relaxations of candidate slabs, 3 runs (at most 96 atoms): from 56 s (1 face) to 2.9 min (10 faces) on 16 vCPUs (AMD EPYC), summing to 5.5 min.", "r²SCAN relaxation in a fixed cell, 5 runs (spin-polarised, cell with vacuum): from 78 s (18 atoms, 72 k-points, 4 steps) to 5.8 min (36 atoms, 48 k-points, 5 steps) on 16 vCPUs (AMD EPYC), summing to 17 min.", "r²SCAN single point, 9 runs (spin-polarised): from 63 s (9 atoms, 1,800 k-points) to 7.1 min (45 atoms, 64 k-points, cell with vacuum) on 16 vCPUs (AMD EPYC), summing to 26 min.", "Together these used 13 vCPU-hours.", "These runs were for 5 cuts of its faces together."]}}